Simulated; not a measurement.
{"formula": "SrY2O4", "space_group": "Fd-3m", "property": "point defect", "of": {"defect": "O vacancy"}, "method": {"name": "HSE06 supercell at one k-point, with the atoms held where r²SCAN left them after a search in PBEsol, and corrected for its size", "program": "VASP 6.6.1, with our DFT code for the band gap and the permittivities, and pydefect 0.10.1 for the correction", "known_error": "Seven anion vacancies' levels were 0.5 eV from measured ones on average."}, "notes": ["Charges from +2 to 0 were calculated, in a supercell of 56 atoms whose images lie 9.8 Å apart. There, at one mean-value k-point, away from Γ, VASP relaxed five defect structures with PBEsol, and then, with r²SCAN, the best at each charge that the defect held. A relaxation stops, often at its first step in the second functional, once it is predicted to gain under 4 meV more in the first or 8 meV in the second, and that gain is counted. One that runs out of steps may have up to 50 meV left. The size correction (after Kumagai and Oba) uses a static permittivity of 13.0.", "The remaining notes are on the crystal's structure and ground state.", "The gap in r²SCAN is typically 20 to 30% too narrow, by our tests."], "caution": "Some of these results are doubtful; see the notes after them.", "values": {"host_band_gap_eV": 5.28, "stable_charges": [2, 1, 0], "further_charges_may_be_stable": true, "transition_levels": [{"charges": "+2/+1", "above_valence_band_eV": 2.6, "below_conduction_band_eV": 2.67}, {"charges": "+1/0", "above_valence_band_eV": 3.92, "below_conduction_band_eV": 1.36}]}, "structure": {"origin_choice": 2, "cell": {"a": 9.78}, "sites": [["Sr", "8a", 0.125, 0.125, 0.125], ["Y", "16d", 0.5, 0.5, 0.5], ["O", "32e", 0.2669, 0.2669, 0.2669]], "relaxed_in": "r²SCAN", "starting_structure": "a calculated one from the Open Quantum Materials Database"}, "ground_state": {"method": "r²SCAN", "program": "our DFT code", "energy_above_hull_meV_per_atom": 26, "magnetic_order": "none"}, "notes_on_the_results": {"notes": ["VASP then ran HSE06 on three of the defect's structures and on the perfect cell, with the atoms held. Those are the states that were stable in r²SCAN or might become so, and the hybrid hasn't tested any other charge. The valence-band top is the perfect cell's highest level, moved by r²SCAN's step from its k-point to the true top, and the gap of 5.3 eV is HSE06's by our DFT code.", "As the Fermi level rises through the gap, the defect's charge goes from +2 to +1, then 0. (+2/+1) lies 2.60 eV above the valence-band top and 2.67 eV below the conduction-band bottom. (+1/0) lies 3.92 eV above the valence-band top and 1.36 eV below the conduction-band bottom. No negative state was found to be stable in the gap.", "Counting from the valence-band top, the study from r²SCAN's energies, in the same gap, has (+2/+1) at 2.55 eV; (+1/0) at 3.98 eV.", "At a charge of +2, its 3 nearest Y (at first 2.29 Å away) move about 0.25 Å outwards, and its nearest Sr (at first 2.40 Å away) moves about 0.2 Å outwards. At a charge of +1, with one unpaired electron and 74% of the atoms' spin on three Y and one Sr, its 3 nearest Y (at first 2.29 Å away) move about 0.15 Å outwards, and its nearest Sr (at first 2.40 Å away) moves about 0.05 Å outwards. At a charge of 0, its 3 nearest Y (at first 2.29 Å away) move about 0.1 Å outwards, and its nearest Sr (at first 2.40 Å away) moves about 0.05 Å outwards.", "No run was made at a negative charge, since the search stops where PBEsol shows no level of the defect's own for more electrons, so such a state isn't ruled out.", "HSE06 often makes so wide a gap too narrow, by a few tenths of an eV or, in the widest, by over 2 eV, so levels may lie further from one edge or both than is given, and one just inside the true gap may be missed.", "The remaining notes are on the crystal's structure and ground state.", "The crystal lies 26 meV per atom above another structure of this formula, a measured one (COD 2002282) in space group Pnma."]}, "run_times": {"this_property": ["Our DFT code, r²SCAN single point (14 atoms, 4×4×4 k-mesh): 7 s on 4 vCPUs (AMD EPYC).", "Our DFT code, HSE06 single point with band energies (14 atoms, 3×3×3 k-mesh, bands at 1 k-point): 18 s on 16 vCPUs (AMD EPYC).", "Our DFT code, r²SCAN single point with band energies (14 atoms, 5×5×5 k-mesh, bands at 4 k-points): 9 s on 4 vCPUs (AMD EPYC).", "Our DFT code, r²SCAN DFPT Γ-point phonons, permittivity and Born charges with their ground state (14 atoms, 4×4×4 k-mesh, further k-points of its own for the field's response): 29 s on 16 vCPUs (AMD EPYC).", "pydefect, finite-size charge corrections, 7 runs: 2 s each on 4 vCPUs, summing to 14 s.", "Its runs, timed or not, include those on the perfect crystal, and the semilocal search for the defect's structures."]}}